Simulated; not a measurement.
{"formula": "SnS", "space_group": "Cmcm", "property": "pair of antisites", "of": {"defect": "S and Sn on each other's sites", "ends_as": "another defect, in which an exchanged atom lies far from the site that it was given", "charge": 0}, "method": {"name": "r²SCAN+rVV10 supercell, relaxed in a fixed cell", "program": "dft", "known_error": "It wasn't checked against measurement; in our tests larger cells changed it by up to 0.52 eV, and may change it by more where the two atoms aren't neighbours or leave their sites."}, "notes": ["Two nearby atoms of unlike elements, from among S and Sn, were exchanged in a supercell of 60 atoms that repeats every 10.9 Å, and all atoms were relaxed in the fixed cell.", "Only the neutral defect was calculated, though in a crystal with a gap a charged one may cost less.", "The values leave out spin–orbit coupling."], "caution": "Some of these results are doubtful; see the notes after them.", "values": {"energy_to_exchange_two_nearby_atoms_eV": 2.67}, "structure": {"cell": {"a": 3.718, "b": 11.409, "c": 5.657}, "sites": [["Sn", "4c", 0, 0.1469, 0.25], ["S", "4c", 0, 0.8034, 0.25]], "relaxed_in": "r²SCAN+rVV10", "starting_structure": "a calculated one from the Materials Project"}, "ground_state": {"method": "r²SCAN+rVV10", "program": "dft", "energy_above_hull_meV_per_atom": 112, "magnetic_order": "none"}, "notes_on_the_results": {"notes": ["The cheapest pair is S–Sn (2.58 Å), whose exchange takes 2.67 eV.", "The exchanged Sn ends 1.3 Å from the site that it was given, so the energy is that of what the swap turns into, and not of a plain pair of antisites. The distances that shorten by 0.4 Å or more, to under 3.6 Å, are 1 S–S from 2.58 to 2.09 Å, 2 S–Sn from 3.60 to 2.96 Å, 2 S–Sn from 3.72 to 3.14 Å, 1 S–Sn from 3.92 to 3.35 Å and 1 S–S from 3.92 to 3.29 Å. In all, 2 Sn and 2 S move by 0.6 to 1.3 Å.", "The crystal's gap in r²SCAN+rVV10 is 0.85 eV, and the swap leaves 2.0 electrons in it, about 0.3 eV above the valence band.", "A learned potential (PET-OMat) gave DFT its first guess. It also pushed the atoms around this pair to look for other minima, and the lowest that it reached in that way went back in DFT. A further pair was relaxed only with that potential, which puts S–Sn (2.88 Å) higher, though it can misrank them. The relaxation kept any symmetry that the pair has, which may be all that stops its atoms from going back.", "The remaining notes are on the crystal's structure and ground state.", "The crystal lies 112 meV per atom above another structure of this formula, a measured one (COD 8104281) in space group Pnma.", "At its size, the gap in r²SCAN+rVV10 is typically 20 to 40% too narrow, by our tests, and can be under half the real one."]}, "run_times": {"this_property": ["The learned potential PET-OMat, relaxations of a supercell with an antisite pair (60 atoms, 2 defect positions): 66 s on 16 vCPUs (AMD EPYC).", "r²SCAN+rVV10 relaxation in a fixed cell, 3 runs (60 atoms, 8 k-points): from 42 s (6 steps) to 2.0 min (14 steps) on 16 vCPUs (AMD EPYC), summing to 3.7 min.", "r²SCAN+rVV10 single point, 5 runs (60 atoms): from 48 s (8 k-points, spin-polarised) to 58 s (24 k-points) on 16 vCPUs (AMD EPYC), summing to 4.4 min.", "r²SCAN+rVV10 single point (4 atoms, 360 k-points): 8 s on 4 vCPUs (AMD EPYC).", "Together these used 2.5 vCPU-hours.", "Its runs, timed or not, include those on the perfect crystal."]}}